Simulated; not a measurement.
{"material": "amorphous SiO₂/largely crystalline HfO₂ with an oxide layer of 50% Al and 50% Dy, at 3.6×10¹⁴ cations/cm²", "family": "thinner and thicker dipole layers between amorphous silica and largely crystalline hafnia", "design": {"dopant": "Al", "codopant": "Dy", "share": 50, "cations": 4}, "added_cations_1e14_per_cm2": {"Al": 1.81, "Dy": 1.81}, "method": "Learned potentials made this structure. NEP89 quenched the two films, and PET-MAD relaxed them, and then, with every mass set to 25 u, melted the middle of the stack at 5000 K, held it at 3200 K for 4.5 ps, cooled it to 1400 K in 9 ps and then to 100 K, and relaxed it. r²SCAN in our DFT code at 500 eV (PAW, Γ point, dipole correction) then relaxed it for up to 12 steps, towards 0.12 eV/Å. Atoms tagged 0 stayed where the potentials put them, and those tagged 2 moved as one body. The undoped stacks' and crystalline oxides' values were calculated beforehand in our DFT code, with the same PAW files. A threshold shift is the vacuum step of a blank, which is the same stack with a layer of HfO₂, less this stack's. The learned potential is poor for open 4f shells, so it melted Y in place of Dy, and only the DFT relaxation tells the two apart. There Dy is trivalent, with its 4f electrons held in the core, so their levels are left out of the gap. The blank's layer has as many cations as this one. What HSE06 adds to the blank is taken from a blank with eight. No cell was tested for whether bonds still join the silica to the hafnia.", "check_against_measurements": "At this dose the method failed its check. With La, Al and Y, mean shifts from the blank were 0.165 V off, where predicting no shift gives 0.166, though the three came out in the measured order. From the stack with no layer, which wasn't the check's zero, they were 0.05 V off. The measured values were interpolated or scaled from other doses, and the other elements and quantities are unchecked at this one. Measured with Al alone, in other stacks: +40 mV for each 10¹⁴/cm² (Suarez-Segovia et al., IEEE Electron Device Letters), and +0.12 V for 0.56 nm of its oxide (Zheng et al., IEEE Transactions on Electron Devices, 2022). Measured with Dy alone, in other stacks: about −0.25 V from a 1 nm cap, of which an unknown share reached the interface (Van Elshocht et al., Journal of Vacuum Science and Technology B 27, 209, 2009).", "limits": "There is no silicon channel, gate metal or fixed charge, and the layer was put at the interface by hand. The potentials have no explicit long-range electrostatics. PET-MAD's energies favour large dipoles more than r²SCAN's do, so it probably exaggerates differences between layers. The slab's free faces can set its gap. The melt's height is fixed by an assumed volume for each oxide, which the added thickness mostly repeats.", "note": "This is one small glass. Its step scatters from glass to glass by 0.6 to 1.2 V, depending on the layer, so only the mean of many is a prediction. A state's shares are as our DFT code divides it among the atoms, and another division would give other shares.", "caution": "Some of these results are doubtful; see the notes after them.", "zero_of_the_shifts": "The blank only adds HfO₂ to HfO₂, which should shift nothing, yet its vacuum step lies 0.21 ± 0.05 V from that of the stack with no layer, for an unknown cause. So the zero of these shifts is unsure by about that much, and those from the blank were mostly more negative than the measured ones. This layer's mean shift is negative from the blank and positive from the stack with no layer, so the calculation doesn't show which way it moves a threshold.", "threshold_shift_of_all_cells_V": {"mean": -0.112, "standard_error": 0.088, "cells": 124, "mean_from_the_stack_with_no_layer": 0.103}, "r2SCAN": {"vacuum_step_hafnia_less_silica_eV": 0.83, "slab_gap_eV": 3.126, "highest_filled_state_shares": {"Si": 0.0, "O": 0.95, "Hf": 0.04, "Al": 0.0, "Dy": 0.0}, "lowest_empty_state_shares": {"Si": 0.27, "O": 0.71, "Hf": 0.01, "Al": 0.0, "Dy": 0.01}, "threshold_shift_V": -2.01, "largest_force_left_eV_per_angstrom": 0.217, "dopants": {"Al": {"effective_coordination_number": 4.4, "oxygen_bond_angstrom": 1.823, "share_of_its_oxygens_on_Si": 0.0, "share_of_its_oxygens_on_Hf": 0.88}, "Dy": {"effective_coordination_number": 4.94, "oxygen_bond_angstrom": 2.226, "share_of_its_oxygens_on_Si": 0.0, "share_of_its_oxygens_on_Hf": 0.88}}, "Si_O_Si_bridges": 48, "oxygens_on_one_Si": 0, "O_O_bonds": 0}, "structure_from_the_learned_potentials": {"cell_angstrom": [10.5, 10.5, 28.0], "elements": "Si O O O O O O O O O Si Si O Si O O O O O Si O O Si Si Si O O Si O O O O O Si Si Si Si O O O Si O Si O O Si O Si O O O O O O O Si Si O O Si O Si Si O O Si O O O O O Si Hf Hf O Hf Hf O O O Hf O Hf O O O O O O O O O O O Hf Hf O O O O O O O O O O O Hf O O O Hf O Hf Hf O Hf O O Hf O Hf Hf O O Hf O O Hf O O Hf Hf O Hf O O O Hf O Hf O O Hf Al O O O O Dy Dy Al O O", "tags": "0100100000001111101000011001101000111101010101101010101100100110000111101112121222122222222111221122211212211212121112121222111221112121111212211111111111", "positions_angstrom": [[1.001, 0.464, 6.381], [0.806, 9.322, 10.112], [0.733, 9.462, 5.755], [10.414, 1.648, 6.04], [2.706, 9.014, 12.086], [9.079, 9.995, 8.719], [3.467, 5.588, 7.594], [7.79, 6.24, 5.393], [2.524, 7.428, 5.768], [0.857, 7.606, 7.706], [3.625, 1.691, 6.845], [9.263, 5.832, 5.976], [9.114, 1.917, 12.429], [4.18, 9.593, 11.744], [6.825, 8.561, 14.68], [6.853, 1.592, 18.495], [7.33, 6.688, 11.761], [1.061, 4.887, 7.943], [0.57, 0.073, 12.376], [0.24, 6.236, 8.336], [2.949, 3.075, 7.332], [9.174, 3.035, 8.073], [0.988, 7.881, 6.104], [8.162, 5.345, 11.411], [2.336, 3.795, 11.396], [4.939, 6.402, 5.445], [7.831, 2.153, 6.015], [0.055, 1.512, 11.747], [0.352, 6.434, 9.927], [4.55, 7.909, 7.525], [4.913, 1.869, 10.238], [6.599, 3.22, 8.073], [0.977, 0.293, 7.987], [2.572, 4.368, 8.206], [7.699, 2.579, 11.918], [0.041, 10.455, 9.226], [0.525, 6.249, 11.522], [7.415, 9.04, 10.583], [10.41, 6.859, 5.384], [5.312, 8.496, 12.136], [3.802, 6.824, 6.56], [7.719, 2.364, 10.309], [9.294, 2.764, 6.449], [8.098, 4.836, 9.844], [5.089, 1.95, 6.177], [6.418, 7.856, 11.123], [2.67, 3.976, 9.803], [7.906, 3.385, 9.05], [1.18, 2.7, 11.81], [3.947, 0.714, 8.078], [3.732, 3.232, 12.138], [9.305, 6.053, 7.6], [10.348, 1.254, 10.167], [6.349, 5.993, 7.555], [1.793, 5.274, 11.885], [4.76, 1.976, 11.84], [7.565, 9.588, 9.049], [6.233, 4.165, 5.618], [0.582, 7.752, 12.221], [6.339, 5.727, 5.948], [6.504, 0.295, 8.823], [4.97, 0.553, 9.284], [1.144, 9.203, 11.678], [2.498, 0.951, 5.933], [7.126, 8.416, 8.03], [6.422, 2.822, 6.486], [9.533, 4.225, 5.724], [9.658, 5.56, 11.987], [5.665, 7.184, 9.849], [6.244, 2.104, 12.547], [4.39, 9.81, 10.15], [5.906, 7.376, 8.26], [1.756, 2.848, 18.433], [8.905, 2.78, 18.458], [9.038, 4.205, 16.974], [8.836, 7.016, 22.188], [5.352, 8.15, 18.484], [1.832, 8.27, 20.603], [3.652, 9.469, 18.83], [1.836, 0.296, 20.798], [3.585, 9.682, 21.087], [5.335, 8.27, 20.605], [7.287, 5.285, 17.152], [0.088, 5.866, 22.611], [3.585, 3.059, 22.558], [8.835, 5.544, 20.802], [0.085, 8.306, 22.56], [5.333, 3.02, 20.602], [7.081, 3.058, 22.558], [7.084, 8.308, 22.563], [3.586, 0.619, 22.612], [2.047, 6.878, 16.785], [3.504, 4.182, 18.915], [8.762, 1.22, 17.043], [3.585, 4.431, 21.087], [0.085, 9.681, 21.09], [0.113, 1.622, 18.678], [4.774, 1.984, 16.364], [0.086, 3.058, 22.556], [7.084, 0.619, 22.616], [1.836, 3.021, 20.602], [6.985, 6.87, 18.59], [0.084, 4.106, 19.002], [3.586, 5.868, 22.614], [1.745, 4.34, 17.002], [8.834, 8.27, 20.605], [5.337, 0.295, 20.798], [0.045, 0.14, 17.171], [0.111, 6.898, 18.457], [5.334, 5.545, 20.799], [7.606, 4.136, 12.307], [7.085, 9.681, 21.092], [3.794, 9.43, 15.313], [1.837, 7.016, 22.185], [5.241, 2.757, 18.504], [5.067, 7.217, 16.648], [5.189, 3.67, 15.279], [8.834, 0.294, 20.803], [4.215, 0.567, 12.433], [5.336, 1.766, 22.186], [8.683, 6.725, 16.774], [8.835, 1.766, 22.187], [5.334, 7.016, 22.188], [7.083, 5.869, 22.612], [3.589, 1.621, 18.666], [3.524, 0.296, 17.056], [7.157, 9.415, 19.037], [0.086, 0.619, 22.612], [1.836, 1.768, 22.185], [1.79, 1.388, 16.818], [0.139, 6.717, 15.111], [1.904, 8.047, 18.534], [7.084, 4.432, 21.087], [0.036, 9.412, 18.898], [0.086, 4.432, 21.086], [6.864, 4.625, 15.271], [7.198, 4.123, 18.896], [8.624, 9.305, 17.036], [8.773, 7.961, 18.528], [1.838, 5.546, 20.795], [0.134, 5.659, 16.834], [3.581, 8.309, 22.557], [8.834, 3.02, 20.603], [3.51, 5.516, 17.227], [5.392, 8.683, 15.605], [3.792, 4.942, 15.229], [5.722, 9.809, 17.043], [5.328, 4.386, 17.212], [0.056, 9.64, 15.254], [8.854, 8.204, 15.107], [1.772, 8.33, 15.126], [7.345, 0.092, 17.621], [1.861, 9.418, 17.07], [3.639, 6.913, 18.785]]}, "structure_after_r2SCAN": {"cell_angstrom": [10.5, 10.5, 28.0], "elements": "Si O O O O O O O O O Si Si O Si O O O O O Si O O Si Si Si O O Si O O O O O Si Si Si Si O O O Si O Si O O Si O Si O O O O O O O Si Si O O Si O Si Si O O Si O O O O O Si Hf Hf O Hf Hf O O O Hf O Hf O O O O O O O O O O O Hf Hf O O O O O O O O O O O Hf O O O Hf O Hf Hf O Hf O O Hf O Hf Hf O O Hf O O Hf O O Hf Hf O Hf O O O Hf O Hf O O Hf Al O O O O Dy Dy Al O O", "tags": "0100100000001111101000011001101000111101010101101010101100100110000111101112121222122222222111221122211212211212121112121222111221112121111212211111111111", "positions_angstrom": [[1.001, 0.464, 6.381], [0.805, 9.313, 10.175], [0.733, 9.462, 5.755], [10.414, 1.648, 6.04], [2.744, 8.935, 12.076], [9.079, 9.995, 8.719], [3.467, 5.588, 7.594], [7.79, 6.24, 5.393], [2.524, 7.428, 5.768], [0.857, 7.606, 7.706], [3.625, 1.691, 6.845], [9.263, 5.832, 5.976], [9.132, 1.882, 12.407], [4.203, 9.57, 11.762], [7.736, 7.748, 14.247], [7.801, 0.671, 18.142], [7.331, 6.641, 11.648], [1.061, 4.887, 7.943], [0.624, 0.087, 12.402], [0.24, 6.236, 8.336], [2.949, 3.075, 7.332], [9.174, 3.035, 8.073], [0.988, 7.881, 6.104], [8.176, 5.318, 11.385], [2.349, 3.773, 11.364], [4.939, 6.402, 5.445], [7.831, 2.153, 6.015], [0.086, 1.498, 11.751], [0.293, 6.427, 9.918], [4.55, 7.909, 7.525], [4.946, 1.847, 10.264], [6.599, 3.22, 8.073], [0.977, 0.293, 7.987], [2.572, 4.368, 8.206], [7.742, 2.557, 11.904], [0.056, 10.425, 9.25], [0.529, 6.212, 11.5], [7.429, 9.043, 10.576], [10.41, 6.859, 5.384], [5.354, 8.484, 12.13], [3.802, 6.824, 6.56], [7.728, 2.348, 10.294], [9.294, 2.764, 6.449], [8.147, 4.822, 9.815], [5.089, 1.95, 6.177], [6.445, 7.85, 11.107], [2.695, 3.944, 9.772], [7.906, 3.385, 9.05], [1.173, 2.715, 11.778], [3.947, 0.714, 8.078], [3.723, 3.208, 12.077], [9.305, 6.053, 7.6], [10.372, 1.234, 10.17], [6.349, 5.993, 7.555], [1.831, 5.276, 11.788], [4.75, 1.967, 11.859], [7.565, 9.588, 9.049], [6.233, 4.165, 5.618], [0.556, 7.702, 12.208], [6.339, 5.727, 5.948], [6.504, 0.295, 8.823], [4.97, 0.547, 9.294], [1.157, 9.18, 11.764], [2.498, 0.951, 5.933], [7.126, 8.416, 8.03], [6.422, 2.822, 6.486], [9.533, 4.225, 5.724], [9.665, 5.526, 12.004], [5.641, 7.21, 9.837], [6.281, 2.043, 12.567], [4.394, 9.809, 10.164], [5.906, 7.376, 8.26], [2.715, 1.957, 18.057], [9.88, 1.879, 18.089], [10.05, 3.314, 16.595], [9.802, 6.067, 21.804], [6.316, 7.22, 18.088], [2.798, 7.322, 20.22], [4.604, 8.533, 18.438], [2.802, -0.653, 20.415], [4.551, 8.734, 20.704], [6.301, 7.322, 20.222], [8.278, 4.344, 16.749], [1.054, 4.918, 22.228], [4.551, 2.111, 22.175], [9.801, 4.595, 20.418], [1.051, 7.357, 22.177], [6.3, 2.071, 20.219], [8.047, 2.11, 22.174], [8.05, 7.36, 22.18], [4.552, -0.33, 22.228], [3.005, 5.995, 16.352], [4.452, 3.257, 18.508], [9.706, 0.325, 16.677], [4.551, 3.482, 20.704], [1.051, 8.732, 20.706], [1.08, 0.697, 18.306], [5.736, 1.058, 16.047], [1.052, 2.109, 22.173], [8.05, -0.33, 22.233], [2.802, 2.072, 20.219], [7.944, 5.943, 18.162], [1.052, 3.165, 18.632], [4.552, 4.92, 22.231], [2.677, 3.465, 16.614], [9.8, 7.322, 20.222], [6.303, -0.654, 20.414], [0.997, -0.746, 16.827], [1.065, 5.984, 18.018], [6.3, 4.596, 20.415], [7.575, 4.111, 12.238], [8.051, 8.732, 20.708], [4.728, 8.612, 14.938], [2.803, 6.067, 21.802], [6.204, 1.854, 18.134], [5.994, 6.367, 16.217], [6.154, 2.703, 14.945], [9.8, -0.654, 20.419], [4.228, 0.546, 12.454], [6.302, 0.817, 21.802], [9.632, 5.832, 16.319], [9.801, 0.818, 21.804], [6.301, 6.067, 21.804], [8.05, 4.921, 22.228], [4.554, 0.703, 18.324], [4.472, -0.601, 16.731], [8.126, 8.482, 18.644], [1.052, -0.33, 22.229], [2.802, 0.819, 21.802], [2.756, 0.502, 16.452], [1.088, 5.908, 14.642], [2.868, 7.118, 18.148], [8.05, 3.483, 20.704], [0.982, 8.478, 18.516], [1.052, 3.483, 20.703], [7.881, 3.562, 14.9], [8.185, 3.2, 18.495], [9.586, 8.408, 16.654], [9.73, 7.04, 18.136], [2.804, 4.597, 20.412], [1.093, 4.801, 16.369], [4.547, 7.361, 22.174], [9.8, 2.071, 20.22], [4.456, 4.596, 16.815], [6.328, 7.852, 15.217], [4.751, 3.966, 14.837], [6.682, 8.919, 16.671], [6.302, 3.515, 16.853], [1.005, 8.842, 14.85], [9.788, 7.392, 14.706], [2.717, 7.531, 14.765], [8.298, -0.81, 17.259], [2.787, 8.524, 16.707], [4.599, 5.983, 18.375]]}, "notes_on_the_results": {"known_limit": "Where our DFT code holds a lanthanide's 4f shell in the core, it uses pslibrary's PAW files with an added f projector. That projector was set by agreement with VASP, so a repeat in VASP isn't wholly independent. "}, "run_times": ["melt and quench of 2 cells with the learned potential PET-MAD, 64 runs (154 atoms): 1,965 to 4,939 s each on 4 vCPUs (AMD EPYC, Intel Xeon).", "r²SCAN relaxation in our DFT code, 126 runs (154 atoms): 100 to 594 s each on 16 vCPUs (AMD EPYC, Intel Xeon).", "HSE06 single point in our DFT code, 4 runs (154 atoms): 413 to 609 s each on 16 vCPUs (AMD EPYC)."]}